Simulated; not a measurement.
{"formula": "OsOF3", "space_group": "P2_12_12_1", "property": "refractive index and optical absorption", "method": {"name": "r²SCAN by independent particles, moved to HSE06's gap, without excitons, local fields, phonons or spin–orbit coupling", "program": "dft", "known_error": "We have no test on magnets, and in our tests on 54 other crystals with direct gaps over 1.2 eV, it missed the refractive index measured below the gap by 3% on average."}, "notes": ["Spin–orbit coupling, which is left out, may change the gap and this spectrum.", "The onsets share the error of HSE06's gap. In our one test on a magnet of a 4d or 5d metal HSE06's gap was about 2 eV wider than the measured one, and in 44 magnetic insulators of 3d metals it missed by 0.7 eV on average.", "Coordinates of k are in the reciprocal axes of the conventional cell.", "The remaining notes are on the crystal's structure and ground state.", "With spin–orbit coupling a gap in r²SCAN is usually too narrow, so it needn't be nearer the real one than the gap without.", "The magnetic orders were compared without spin–orbit coupling, which is strong on Os, and can change which is lowest.", "r²SCAN can choose the wrong magnetic order, or give one to a crystal that really has none."], "caution": "Some of these results are doubtful; see the notes after them.", "structure": {"cell": {"a": 4.956, "b": 5.427, "c": 9.034}, "sites": [["Os", "4a", 0.1443, 0.1285, 0.1412], ["O", "4a", 0.0104, 0.3903, 0.2477], ["F", "4a", 0.0297, 0.8735, 0.7423], ["F", "4a", 0.1792, 0.631, 0.4984], ["F", "4a", 0.2124, 0.1064, 0.5116]], "relaxed_in": "r²SCAN", "starting_structure": "a guess, made by putting other elements into another crystal's structure, and relaxing or resizing it with learned potentials"}, "values": {"refractive_index_at_long_wavelengths": 2.69, "electronic_permittivity": 7.23, "refractive_index_at_589_nm": 3.46, "refractive_index_at_589_nm_by_polarisation": {"along a": 2.52, "along b": 4.59, "along c": 2.9}, "birefringence_at_long_wavelengths": 1.027, "birefringence_at_589_nm": 2.069, "abbe_number": null, "onset_of_direct_absorption_at_1_per_μm_eV": 2.2, "onset_above_band_gap_eV": 0.05, "onset_of_direct_absorption_at_10_per_μm_eV": 2.36, "direct_absorption_at_589_nm_per_μm": 0, "efficiency_of_an_ideal_solar_cell_0.5_μm_thick_by_direct_absorption_percent": 18.3}, "ground_state": {"method": "r²SCAN", "program": "dft", "energy_above_hull_meV_per_atom": 0, "magnetic_order": "antiferromagnetic"}, "notes_on_the_results": {"notes": ["Every transition is moved up by 1.34 eV, which makes the least direct gap 2.15 eV, as in HSE06. That is also its band gap.", "The transition across r²SCAN's least direct gap, at the zone-boundary point k = (0.5, 0.5, 0), is weak: its Kane energy 2|p|²/m is 0.01 eV, as a mean over polarisations (0.00 along a, 0.00 along b and 0.04 along c). No transition at that point up to 3.0 eV higher has a mean Kane energy of 1 eV.", "Some polarisation reaches 1 per μm at 2.17 eV, and at 2.27 eV all of them do, a spread of 0.10 eV. By axis, it is first reached at 2.27 eV along a, 2.20 eV along b and 2.17 eV along c.", "Up to 9 eV, the mean ε₂, smoothed by 0.1 eV, has 5 peaks, of which the lowest in energy and the most prominent are 12 at 2.6 eV, 22 at 3.3 eV, 1.9 at 4.5 eV and 3.7 at 6.2 eV.", "The mean index rises by 1.1675 from 656 to 486 nm, for an Abbe number of 2.1, which doesn't count, since the crystal absorbs at or near those wavelengths.", "Sunlight (AM1.5G) offers 11.5 mA/cm² above the band gap of 2.15 eV, of which a film 500 nm thick on a mirror, with no reflection at its front, absorbs 10.8. With only the radiative loss of a perfect absorber with that gap, a film's efficiency would be 18.3%. That is as uncertain as the absorption near the edge.", "The shift exceeds the gap that it corrects, so the strength of the absorption near the edge is uncertain. Where that absorption is strong, the index is uncertain too, even at long wavelengths. In a magnet one shift for all transitions is crude, and those within an ion's own shell, which colour many such crystals, are missing. If p, d or f levels of Os form a band edge, spin–orbit coupling mixes them, which can brighten a weak or forbidden transition, though not one that parity forbids, and can shrink the spread between polarisations.", "The remaining notes are on the crystal's structure and ground state.", "An estimate puts this formula's other structure higher. It rests on a stored DFT result in the DFT code's r²SCAN+rVV10, shifted by a fit to the scale of the DFT code's r²SCAN. Only the shift depends on a structure that a learned potential relaxed.", "Without a U, the gap in r²SCAN of a compound with moments on an open d shell can be several times too narrow."]}, "run_times": {"this_property": ["HSE06 single point with band energies (20 atoms, 32 k-points, bands at 2 k-points, spin-polarised): 39 s on 16 vCPUs (AMD EPYC).", "r²SCAN single point with independent-particle optics (20 atoms, 160 k-points, 161 bands, k·p interpolation between the k-points, spin-polarised): 71 s on 16 vCPUs (AMD EPYC).", "r²SCAN single point with independent-particle optics (20 atoms, 160 k-points, 1 k-point for the optics, 46 empty bands, spin-polarised): 47 s on 16 vCPUs (AMD EPYC).", "Together these used 42 vCPU-minutes."]}}